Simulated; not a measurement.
{"formula": "Cd2TeSe", "space_group": "P-4m2", "property": "point defect", "of": {"defect": "N on Te's site"}, "method": {"name": "HSE06 supercell at one k-point, with the atoms held where r²SCAN+rVV10 left them after a search in PBEsol, and corrected for its size", "program": "VASP 6.6.1, with our DFT code for the band gap and the permittivities, and pydefect 0.10.1 for the correction", "known_error": "Only two deep acceptors' levels were checked, which were 0.06 and 0.13 eV deeper than measured."}, "notes": ["Charges from +1 to −1 were calculated, in a supercell of 48 atoms whose images lie 11.8 Å apart. There, at one mean-value k-point, away from Γ, VASP relaxed nine defect structures with PBEsol, and then, with r²SCAN+rVV10, the best at each charge that the defect held. A relaxation stops, often at its first step in the second functional, once it is predicted to gain under 4 meV more in the first or 8 meV in the second, and that gain is counted. One that runs out of steps may have up to 50 meV left. The size correction (after Kumagai and Oba) uses a static permittivity of 10.3 to 10.4 by axis.", "Only the nearest neighbours are listed, so longer bonds may be left out.", "A shallow level's depth isn't the hybrid's own, since the model takes its mass and permittivity from the study in r²SCAN.", "The remaining notes are on the crystal's structure and ground state.", "Without spin–orbit coupling, a narrow gap in r²SCAN+rVV10 of a compound of Sb, Te, Hg or Tl can be too wide as well as too narrow.", "With spin–orbit coupling a gap in r²SCAN+rVV10 is usually too narrow, so it needn't be nearer the real one than the gap without."], "caution": "Some of these results are doubtful; see the notes after them.", "structure": {"cell": {"a": 4.47, "c": 6.284}, "sites": [["Cd", "2g", 0, 0.5, 0.2679], ["Te", "1a", 0, 0, 0], ["Se", "1c", 0.5, 0.5, 0.5]], "relaxed_in": "r²SCAN+rVV10", "starting_structure": "a calculated one from the Materials Project"}, "values": {"host_band_gap_eV": 1.35, "stable_charges": [0, -1], "transition_levels": [{"charges": "0/-1", "above_valence_band_eV": 0.06, "below_conduction_band_eV": 1.29, "kind": "shallow acceptor"}]}, "ground_state": {"method": "r²SCAN+rVV10", "program": "our DFT code", "energy_above_hull_meV_per_atom": 15, "magnetic_order": "none"}, "notes_on_the_results": {"notes": ["VASP then ran HSE06 on two of the defect's structures and on the perfect cell, with the atoms held. Those are the states that were stable in r²SCAN or might become so, and the hybrid hasn't tested any other charge. The valence-band top is the perfect cell's highest level, moved by r²SCAN's step from its k-point to the true top, and the gap of 1.4 eV is HSE06's by our DFT code. These values leave out spin–orbit coupling, which narrows the ground state's gap by 0.22 eV.", "As the Fermi level rises through the gap, the defect's charge goes from 0 to −1. (0/−1) is shallow: no deeper state of its hole was found, and a hydrogen-like model with a calculated band mass of 0.47 free-electron masses binds it by roughly 0.06 eV. No positive state was found to be stable in the gap.", "Counting from the valence-band top, the study from r²SCAN+rVV10's energies, in the same gap, has (0/−1) shallow, about 0.06 eV from the valence-band top by a hydrogen-like model.", "At a charge of −1, it has 4 Cd at 2.19 Å, where Te had 4 Cd at 2.80 Å.", "In HSE06 some of the charge is in a band at a charge of 0, so that state is left out.", "These further numbers aren't settled. A state at a charge of 0 isn't counted, since some of the charge is in a band. If it is counted, then by HSE06's own states, at 0 and −1, (0/−1) lies 0.14 eV above the valence-band top. The energy of so spread a hole depends on the cell. At its one k-point, the perfect crystal's highest filled level lies 0.08 eV below the valence-band top, and the hole gains up to 0.09 eV by exchange with itself."]}, "run_times": {"this_property": ["Our DFT code, r²SCAN single point, 2 runs (4 atoms): 7 s (72 k-points) and 9 s (294 k-points) on 4 vCPUs (AMD EPYC).", "Our DFT code, r²SCAN single point with band energies, 3 runs (4 atoms, 245 k-points): from 7 s (bands at 3 k-points) to 16 s (bands at 100 k-points) on 4 vCPUs (AMD EPYC), summing to 33 s.", "Our DFT code, HSE06 single point (4 atoms, 108 k-points): 19 s on 16 vCPUs (AMD EPYC).", "Our DFT code, r²SCAN DFPT Γ-point phonons, permittivity and Born charges with their ground state (4 atoms, 245 k-points, 1,296-point k-mesh for the density and further k-points of its own for the field's response): 25 s on 16 vCPUs (AMD EPYC).", "pydefect, finite-size charge corrections, 9 runs: 2 to 3 s each on 4 vCPUs (AMD EPYC), summing to 19 s.", "Its runs, timed or not, include those on the perfect crystal, and the semilocal search for the defect's structures."]}}